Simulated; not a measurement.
{"formula": "Sc2AgIn3", "space_group": "Pmm2", "property": "electric field gradients and quadrupole couplings", "method": {"name": "r²SCAN", "program": "dft", "known_error": "In our tests on 74 crystals, 83 quadrupole couplings of various elements lay typically 10% from the measured ones, and within 25% four times in five, though small ones can be far off."}, "notes": ["The gradients are for atoms at rest. Vzz is the tensor's principal value of largest size. A coupling is the size of eQVzz/h, for the isotope's tabulated quadrupole moment Q (Stone, IAEA, INDC(NDS)-0833, 2021). A site's number counts its element's sites in the structure's order.", "Spin–orbit coupling is left out, which can move the gradients at and beside In. In our tests it moved some heavy elements' by next to nothing, and Bi's in Bi₂Se₃ by over half."], "caution": "Some of these results are doubtful; see the notes after them.", "structure": {"cell": {"a": 3.277, "b": 4.816, "c": 8.305}, "sites": [["Sc", "1a", 0, 0, 0], ["Sc", "1b", 0, 0.5, 0.4965], ["Ag", "1c", 0.5, 0, 0.6717], ["In", "1c", 0.5, 0, 0.3451], ["In", "1d", 0.5, 0.5, 0.1622], ["In", "1d", 0.5, 0.5, 0.8201]], "relaxed_in": "r²SCAN", "starting_structure": "a guess, made by putting other elements into a structure that a learned potential had relaxed, and scaling its cell"}, "values": {"sites": {"Sc1": {"Vzz_1e21_V_per_m2": -3.09, "asymmetry": 0.14, "isotope": "45Sc", "quadrupole_coupling_size_MHz": 16.4, "highest_NQR_line_MHz": 3.51}, "Sc2": {"Vzz_1e21_V_per_m2": -3.55, "asymmetry": 0.03, "isotope": "45Sc", "quadrupole_coupling_size_MHz": 18.9, "highest_NQR_line_MHz": 4.04}, "Ag": {"Vzz_1e21_V_per_m2": 11.0, "asymmetry": 0.18}, "In1": {"Vzz_1e21_V_per_m2": 5.8, "asymmetry": 0.91, "Vzz_axis": "along a", "isotope": "115In", "quadrupole_coupling_size_MHz": 108, "highest_NQR_line_MHz": 16.8}, "In2": {"Vzz_1e21_V_per_m2": 5.35, "asymmetry": 0.45, "Vzz_axis": "along a", "isotope": "115In", "quadrupole_coupling_size_MHz": 99.8, "highest_NQR_line_MHz": 16.4}, "In3": {"Vzz_1e21_V_per_m2": 10.8, "asymmetry": 0.87, "Vzz_axis": "along a", "isotope": "115In", "quadrupole_coupling_size_MHz": 201, "highest_NQR_line_MHz": 31.4}}}, "ground_state": {"method": "r²SCAN", "program": "dft", "energy_above_hull_meV_per_atom": 41, "magnetic_order": "none"}, "notes_on_the_results": {"notes": ["By Löwdin's projections, In1's p orbital along the axis of Vzz holds 0.77 electrons, and the two across it 0.87 each on average; In2's p orbital along the axis of Vzz holds 0.76 electrons, and the two across it 0.81 each on average; In3's p orbital along the axis of Vzz holds 0.76 electrons, and the two across it 0.95 each on average. These counts move charge from anions to cations, so they compare only between sites with like neighbours, and to about 0.03 electron. In our tests an imbalance of under 0.2 electron followed the gradient poorly.", "At Sc1, Sc2 and Ag, a coarser mesh of k-points may change the gradient by up to a quarter, or by 0.04 × 10²¹ V/m² where it is small.", "Where the asymmetry is near 1, Vzz's sign and axis say little."]}, "run_times": {"this_property": ["r²SCAN single point with electric field gradients (6 atoms, 2,856 k-points): 21 s on 16 vCPUs (AMD EPYC).", "r²SCAN single point with electric field gradients (6 atoms, 1,440 k-points): 45 s on 4 vCPUs (AMD EPYC).", "r²SCAN single point (6 atoms, 650 k-points): 36 s on 4 vCPUs (AMD EPYC).", "Together these used 11 vCPU-minutes."]}}